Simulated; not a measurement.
{"formula": "GaNb3O9", "space_group": "Pmc2_1", "property": "elastic stiffness", "method": {"name": "r²SCAN, from the stresses under small strains with the atoms relaxed, at 0 K", "program": "dft", "known_error": "In our tests of r²SCAN on semiconductors and insulators without moments, the bulk modulus was typically 6% from the measured one (167 crystals), and the shear modulus 4%, mostly too high (57)."}, "notes": ["The remaining notes are on the crystal's structure and ground state.", "In a wide-gap oxide of Ti, V, Nb, Ta, Mo or W, the gap in r²SCAN is typically 0 to 15% below the measured edge of absorption, by our tests."], "caution": "Some of these results are doubtful; see the notes after them.", "values": {"bulk_modulus_GPa": null, "shear_modulus_GPa": null, "young_modulus_GPa": null, "poisson_ratio": null, "elastically_stable": null, "elastic_constants_GPa": null, "density_g_per_cm3": 5.21}, "structure": {"cell": {"a": 8.649, "b": 4.851, "c": 7.482}, "sites": [["Ga", "2a", 0, 0.0274, 0], ["Nb", "2b", 0.5, 0.0114, 0.1856], ["Nb", "4c", 0.1914, 0.488, 0.7612], ["O", "2a", 0, 0.2435, 0.3108], ["O", "2a", 0, 0.2571, 0.6676], ["O", "2b", 0.5, 0.1556, 0.9682], ["O", "4c", 0.1582, 0.3023, 0.9905], ["O", "4c", 0.3234, 0.2374, 0.6535], ["O", "4c", 0.3394, 0.2557, 0.3012]], "relaxed_in": "r²SCAN", "starting_structure": "a calculated one from the Open Quantum Materials Database"}, "ground_state": {"method": "r²SCAN", "program": "dft", "energy_above_hull_meV_per_atom": 90, "magnetic_order": "none"}, "notes_on_the_results": {"notes": ["A strain of about 1% moves atoms by up to 0.32 Å, too far for the stresses to be taken as linear in it, so there are no reliable elastic constants. The crystal is very soft along that motion, or unstable. Atoms of the site O5, counting that element's sites in the structure's order, move furthest, one of them roughly along [1−10], under the strain ε₃ = −1%, ε₅ = +1.5% (x along a and y in the plane of a and b).", "A linear fit to the stresses all the same gives, in GPa, C₁₁ = 239, C₁₂ = 74.4, C₁₃ = 69.0, C₂₂ = 221, C₂₃ = 66.2, C₃₃ = 164, C₄₄ = 26.9, C₅₅ = −97.0, C₆₆ = 94.2 (atoms relaxed under strains of about 1%, x along a and y in the plane of a and b). By those the crystal would be mechanically unstable, but such a fit can't show that it is. These numbers may be far off, and don't count as results.", "The remaining notes are on the crystal's structure and ground state.", "The crystal's relaxation began in space group P2_1 with 26 atoms in the primitive cell, and ended within 0.03 Å of the higher symmetry of space group Pmc2_1."]}, "run_times": {"this_property": ["r²SCAN relaxation in a fixed cell for the elastic constants, 7 runs (26 atoms, 60 k-points): from 85 s to 7.3 min (both of those: 7 steps) on 4 vCPUs, summing to 18 min.", "r²SCAN relaxation in a fixed cell for the elastic constants (26 atoms, 60 k-points, 8 steps): 72 s on 16 vCPUs (AMD EPYC).", "Together these used 90 vCPU-minutes."]}}